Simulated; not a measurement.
{"formula": "Ba7Bi2SbO2", "space_group": "I4/mmm", "property": "electric field gradients and quadrupole couplings", "method": {"name": "r²SCAN+rVV10", "program": "dft", "known_error": "In our tests on 74 crystals, 83 quadrupole couplings of various elements lay typically 10% from the measured ones, and within 25% four times in five, though small ones can be far off."}, "notes": ["The gradients are for atoms at rest. Vzz is the tensor's principal value of largest size. A coupling is the size of eQVzz/h, for the isotope's tabulated quadrupole moment Q (Stone, IAEA, INDC(NDS)-0833, 2021, and for Bi arXiv:2503.19488). A site's number counts its element's sites in the structure's order. The gradients are calculated with harder PAW data than usual, which can change the gradients at elements other than Bi by about a tenth.", "Spin–orbit coupling is left out, which can move the gradients at and beside Bi and Sb. In our tests it moved some heavy elements' by next to nothing, and Bi's in Bi₂Se₃ by over half."], "caution": "Some of these results are doubtful; see the notes after them.", "values": {"sites": {"Ba1": {"Vzz_1e21_V_per_m2": -14.6, "asymmetry": 0.0, "isotope": "137Ba", "quadrupole_coupling_size_MHz": 83.2, "highest_NQR_line_MHz": 41.6}, "Ba2": {"Vzz_1e21_V_per_m2": -2.12, "asymmetry": 0.0, "isotope": "137Ba", "quadrupole_coupling_size_MHz": 12.1, "highest_NQR_line_MHz": 6.04}, "Ba3": {"Vzz_1e21_V_per_m2": -17.1, "asymmetry": 0.09, "isotope": "137Ba", "quadrupole_coupling_size_MHz": 97.8, "highest_NQR_line_MHz": 49.0}, "Bi": {"Vzz_1e21_V_per_m2": -11.9, "asymmetry": 0.0, "Vzz_axis": "along c (towards a neighbouring Ba)", "isotope": "209Bi", "quadrupole_coupling_size_MHz": 121, "highest_NQR_line_MHz": 20.2}, "Sb": {"Vzz_1e21_V_per_m2": null}, "O": {"Vzz_1e21_V_per_m2": 2.42, "asymmetry": 0.0, "isotope": "17O", "quadrupole_coupling_size_MHz": 1.5, "highest_NQR_line_MHz": 0.449}}}, "structure": {"cell": {"a": 5.336, "c": 29.06}, "sites": [["Ba", "2a", 0, 0, 0], ["Ba", "4e", 0, 0, 0.1995], ["Ba", "8g", 0, 0.5, 0.0939], ["Bi", "4e", 0, 0, 0.3211], ["Sb", "2b", 0, 0, 0.5], ["O", "4e", 0, 0, 0.0932]], "relaxed_in": "r²SCAN+rVV10", "starting_structure": "a calculated one from the Alexandria database"}, "ground_state": {"method": "r²SCAN+rVV10", "program": "dft", "energy_above_hull_meV_per_atom": 20, "magnetic_order": "none"}, "notes_on_the_results": {"notes": ["In 10²¹ V/m², Vzz comes out as −1.5 (asymmetry 0.00) at Sb. That isn't given as a value, since it changes much with the k-points.", "By Löwdin's projections, Bi's p orbital along the axis of Vzz holds 1.33 electrons, and the two across it 1.30 each on average. These counts move charge from anions to cations, so they compare only between sites with like neighbours, and to about 0.03 electron. In our tests an imbalance of under 0.2 electron followed the gradient poorly.", "At Ba1, Ba2, Ba3 and O, a coarser mesh of k-points may change the gradient by up to a quarter, or by 0.04 × 10²¹ V/m² where it is small.", "The remaining notes are on the crystal's structure and ground state.", "The ground state's Fermi level lies about 0.7 eV above a gap of about 0.7 eV, with 1 electron between them for every 12 atoms."]}, "run_times": {"this_property": ["r²SCAN+rVV10 single point with electric field gradients, 2 runs (12 atoms, 800 eV cutoff): 30 s (243 k-points) and 44 s (576 k-points) on 16 vCPUs (AMD EPYC).", "r²SCAN+rVV10 single point (12 atoms, 243 k-points): 16 s on 16 vCPUs (AMD EPYC).", "Together these used 24 vCPU-minutes."]}}